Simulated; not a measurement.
{"formula": "K2Zn2BiAs", "space_group": "P-6m2", "property": "optical response and colour of a metal", "method": {"name": "r²SCAN+rVV10", "program": "dft", "known_error": "In our tests on 21 metals, its reflectance near 633 nm missed the measured one by 4 percentage points in the median, but by 19 to 28 in copper, TiN and AuAl₂, and in an earlier test by 38 in VN."}, "notes": ["The spectrum is that of independent particles, without local fields or spin–orbit coupling. The free electrons' damping isn't calculated, but taken as 0.1 eV. The transitions between bands are smeared by 0.1 eV, and their lifetimes, which would smooth peaks and dips, are left out.", "A reflectance is a flat surface's at normal incidence, and the colour is that of its mirror reflection in daylight. They and ε are means over polarisations. The film is free-standing and has that mean ε, and the sunlight is AM1.5G. The sphere is far smaller than the wavelength, and a value for a range is a mean over photon energy."], "caution": "Some of these results are doubtful; see the notes after them.", "values": {"unscreened_plasma_energy_of_free_electrons_eV": null, "polarisation_of_plasmon_and_onset": "none, as they are those of the mean ε", "lowest_plasmon_eV": null, "interband_onset_eV": null, "reflectance_percent": {"450 nm": 37, "550 nm": 37, "633 nm": 30, "650 nm": 29}, "permittivity_at_633_nm": {"ε1": 11, "ε2": 3.3}, "interband_ε2": {"0.5 eV": 3.8, "0.75 eV": 3.0, "1 eV": 3.5, "1.25 eV": 4.2, "1.5 eV": 3.8, "2 eV": 3.3, "3 eV": 11, "5 eV": 4.5}, "colour_CIELAB": {"L*": 66, "a*": -4, "b*": -2, "C*": 4}, "sunlight_absorbed_by_an_opaque_piece_percent": 69, "daylight_through_a_10_nm_film_percent": 43, "width_of_hyperbolic_range_eV": 0.0, "absorption_of_a_small_sphere_in_water_um2_per_um3": {"400 to 700 nm": 7.3, "700 to 1350 nm": 2.3}, "mean_interband_ε2_from_800_to_2500_nm": 3.7}, "structure": {"cell": {"a": 4.445, "c": 10.252}, "sites": [["K", "2g", 0, 0, 0.2376], ["Zn", "1c", "1/3", "2/3", 0], ["Zn", "1f", "2/3", "1/3", 0.5], ["Bi", "1d", "1/3", "2/3", 0.5], ["As", "1e", "2/3", "1/3", 0]], "relaxed_in": "r²SCAN+rVV10", "starting_structure": "a calculated one from the Open Quantum Materials Database"}, "ground_state": {"method": "r²SCAN+rVV10", "program": "dft", "energy_above_hull_meV_per_atom": 53, "magnetic_order": "none"}, "notes_on_the_results": {"notes": ["In this method it is a semimetal, whose few free carriers depend on how the Fermi level is smeared. Their plasma energy comes out about 1.0 eV (1.2 across c and 0.1 along c), which is too rough to count as a value, and the plasmon gets none either.", "Up to 8 eV, the mean ε₂ of the transitions between bands has local peaks of 4.2 at 1.2 eV, 19 at 3.4 eV, 5.5 at 6.4 eV and 3.7 at 7.5 eV. It is already over 1 at 0.3 eV, the lowest energy that is looked at, so no onset is given.", "At 633 nm, by axis, ε is 13 + 4.9i across c and 7.7 + 0.14i along c. Depending on the polarisation, it reflects 34% across c and 22% along c, a contrast of 12 points.", "The absorption of a small sphere of it in water has no strong, clear peak between 0.5 and 5 eV, but rises to 85 μm² per μm³ by 5 eV. The sphere's plasmon needs ε₁ near −3.5 and a small ε₂.", "From 3.43 eV to 6.41 eV, ε₁ is negative for one polarisation and positive for another, and that is the widest of several such stretches. But to count as hyperbolic it has to be larger in size than ε₂ in both, and no such range is 0.05 eV wide. Within that stretch it comes nearest at 4.16 eV, where ε is −5.5 + 7.3i across c and 4.3 + 4.2i along c.", "The remaining notes are on the crystal's structure and ground state.", "The ground state's bands, in r²SCAN+rVV10, touch or overlap only slightly, and that functional can close a real gap."]}, "run_times": {"this_property": ["r²SCAN+rVV10 single point with independent-particle optics (6 atoms, 500 k-points, 85 bands, k·p interpolation between the k-points): 77 s on 4 vCPUs (Intel Xeon)."]}}